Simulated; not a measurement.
{"formula": "Cs2TlTiOF5", "space_group": "I4mm", "property": "relaxed structure and formation energy", "method": {"name": "r²SCAN", "program": "our DFT code", "known_error": "On oxides and halides in our tests, it missed measured formation enthalpies by 0.07 eV per atom and volumes by 1% on average. Its competing phases and elements may have used any of our builds. Put on one zero, their energies agreed within 0.13 meV per atom in nine of ten, but about one magnetic run in fifty ended in another state."}, "notes": ["A learned potential took the relaxation's first steps, and DFT finished it. No distortion of lower symmetry was looked for, except any that an order of spins or orbitals brings, so the crystal may be unstable against one.", "The values with spin–orbit coupling rest on a further run, with no atom moved. All the others leave it out. In our tests on six compounds, our DFT code and VASP differed by 0.01 eV per atom on average in the coupling's effect on the formation energy.", "The hull is built from a list of measured and predicted phases of these elements, in the same method. Most of those were relaxed by a learned potential and then loosely by DFT, which in a few left the potential's cell as it was.", "In our tests the cohesive energies of 22 transition metals missed by 0.4 eV per atom on average, and a compound carries its elements' errors in proportion.", "Without spin–orbit coupling, which lowers free atoms of Tl, Pb, Bi and Po, the cohesive energy is too high.", "A label such as F1 counts that element's sites, in the structure's order.", "Our list of phases has no other structure of this formula, so none was compared.", "In a wide-gap oxide of Ti, V, Nb, Ta, Mo or W, the gap in r²SCAN is typically 0 to 15% below the measured edge of absorption, by our tests."], "values": {"formation_energy_eV_per_atom": -3.066, "energy_above_hull_meV_per_atom": 0, "cohesive_energy_eV_per_atom": 4.6, "band_gap_eV": 3.81, "gap_is_direct": false, "least_direct_gap_eV": 3.83, "density_g_per_cm3": 5.32, "volume_Å3_per_atom": 19.64, "magnetic_order": "none", "formation_energy_with_spin_orbit_eV_per_atom": -3.047, "band_gap_with_spin_orbit_eV": 3.8, "least_direct_gap_with_spin_orbit_eV": 3.8, "dimensions_of_bonding": 3, "is_polar": true, "nearest_neighbours_Å": {"Ti–O": 1.71, "Ti–F": 1.94, "Tl–F": 2.68, "Cs–F": 3.22}, "neighbours": {"Cs": "10 F (4 at 3.22, 2 at 3.29 and 4 at 3.34 Å) and 2 O at 3.30 Å [distorted CsF₁₀O₂ cuboctahedron]", "Tl": "5 F (1 at 2.68 and 4 at 2.70 Å) and 1 O at 2.70 Å [TlF₅O octahedron]", "Ti": "1 O at 1.71 Å and 5 F (4 at 1.94 and 1 at 2.10 Å) [TiOF₅ octahedron, uneven bonds, angles 84 to 96°]", "O": "1 Ti at 1.71 Å, 1 Tl at 2.70 Å (Ti–O–Tl 180°) and 4 Cs at 3.30 Å", "F1": "1 Ti at 2.10 Å, 1 Tl at 2.68 Å (Ti–F–Tl 180°) and 4 Cs at 3.29 Å", "F2": "1 Ti at 1.94 Å, 1 Tl at 2.70 Å (Ti–F–Tl 173°) and 4 Cs (2 at 3.22 and 2 at 3.34 Å)"}, "shortest_distances_of_other_pairs_Å": {"Cs–Ti": 3.92, "Cs–Tl": 3.97}, "lowest_mixture_of_other_formulas": [{"formula": "Cs3TiOF5", "space_group": "I4mm", "share_of_atoms": 0.4, "formation_energy_eV_per_atom": -3.257, "structure_is_by_analogy": true}, {"formula": "Cs2TiF6", "space_group": "P-3m1", "share_of_atoms": 0.36, "formation_energy_eV_per_atom": -3.55}, {"formula": "TlF", "space_group": "Pbcm", "share_of_atoms": 0.12, "formation_energy_eV_per_atom": -1.882, "structure_is_from": "the Materials Project"}, {"formula": "Tl2TiO3", "space_group": "Pnma", "share_of_atoms": 0.12, "formation_energy_eV_per_atom": -2.076, "structure_is_from": "the Materials Project"}], "energy_above_that_mixture_meV_per_atom": -10}, "structure": {"cell": {"a": 6.54, "c": 9.185}, "sites": [["Cs", "4b", 0, 0.5, 0], ["Tl", "2a", 0, 0, 0.2447], ["Ti", "2a", 0, 0, 0.7647], ["O", "2a", 0, 0, 0.9504], ["F", "2a", 0, 0, 0.5365], ["F", "8c", 0.2083, 0.2083, 0.741]], "relaxed_in": "r²SCAN", "before_relaxation": {"source": "a calculated one from the Open Quantum Materials Database", "space_group": "I4mm", "cell": {"a": 6.433, "c": 9.019}, "sites": [["Cs", "4b", 0, 0.5, 0], ["Tl", "2a", 0, 0, 0.2449], ["Ti", "2a", 0, 0, 0.7627], ["O", "2a", 0, 0, 0.9563], ["F", "2a", 0, 0, 0.5333], ["F", "8c", 0.2125, 0.2125, 0.7399]]}}, "notes_on_the_results": {"notes": ["Through its 1 O and 5 F, Tl shares corners with 6 Ti. Through its 1 O and 5 F, Ti shares corners with 6 Tl. That count leaves out Cs.", "The formation energy is relative to bcc Cs, hcp Tl, ω-Ti (lower in r²SCAN than its usual form), O₂ molecules and F₂ molecules.", "No moments survive from a start with parallel spins.", "The band gap is indirect, from the zone-boundary point k = (0.5, 0, 0.5) to the zone-boundary point k = (0, 0, 1). The least direct gap lies at the zone-boundary point k = (0.5, 0, 0.5). Here k is in the reciprocal axes of the conventional cell."]}, "run_times": {"relaxation_and_ground_state": ["The learned potential PET-MAD, first guess at the structure, which DFT may not use (10 atoms): 10 s on 4 vCPUs (AMD EPYC).", "Our DFT code, r²SCAN single point, 3 runs (10 atoms): from 6 s (3×3×3 k-mesh) to 11 s (192 k-points) on 4 vCPUs (AMD EPYC), summing to 28 s.", "Our DFT code, r²SCAN relaxation (10 atoms, 75 k-points, 5 steps): 12 s on 4 vCPUs (Intel Xeon).", "Our DFT code, r²SCAN single point with band energies, 2 runs (10 atoms, 75 k-points): 9 s (bands at 27 k-points) and 17 s (bands at 60 k-points) on 4 vCPUs.", "Our DFT code, r²SCAN+SOC single point with band energies (10 atoms, 3×3×3 k-mesh, bands at 9 k-points): 15 s on 4 vCPUs (Intel Xeon).", "Together these used 6.1 vCPU-minutes."]}}